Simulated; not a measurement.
{"reaction": "GaMe2(NiPr2) → GaHMe2 + iPrN=CMe2", "what": "β-Hydride elimination from NiPr2 in (diisopropylamido)dimethylgallium, in the gas", "ligands": {"Me": "methyl", "NiPr2": "diisopropylamido"}, "about": "Each species is calculated as one uncharged molecule in vacuum, in its lowest form found, whatever its form in a real solid, liquid or vapour. Molecules are chosen to fill series, and some have never been made.", "series": ["β-Hydride elimination from NiPr2 in MMe2(NiPr2), in the gas", "β-Hydride elimination from X in GaMe2X, in the gas", "β-Hydride elimination from NiPr2 in Ga(NiPr2)Z2, in the gas"], "method": {"program": "The DFT code, in Gaussian basis sets, with all electrons and scalar relativity (X2C).", "structures": "Shapes, conformers and spins were searched with the learned potential OrbMol-v2. The lowest few of each spin were then relaxed in PBE0-D3(BJ), which also gave the harmonic vibrations. That used x2c-TZVPPall on C and H, and the energies' basis on other atoms.", "energies": "Single points on those structures, each with a search for lower electronic states, in x2c-TZVPPall (quadruple zeta from K on) with added diffuse functions, and with no counterpoise correction. Open shells are unrestricted, and so is a singlet where that lowers it. Each species has the spin that is lowest in ωB97M-V, which is the main method. ωB97M(2) is a double hybrid.", "CCSD(T)": "On restricted Hartree–Fock orbitals, in x2c-TZVPPall, plus MP2's change on going to x2c-QZVPPall with added diffuse functions. Hf to Hg instead have cc-pwCVTZ-PP and cc-pwCVQZ-PP, with core potentials. The valence is correlated, with any shells just under it, and the rest is frozen. It isn't extrapolated to a complete basis.", "thermal_terms": "An ideal gas at 1 bar, of rigid rotors with PBE0-D3(BJ)'s unscaled harmonic vibrations. The entropy of modes under about 100 cm⁻¹ is damped by Grimme's formula. Only one conformer counts, so entropies and free energies of floppy molecules are rough. All the methods share these terms, and the spin–orbit shift.", "charges_and_bond_orders": "Intrinsic charges and spin populations come from the DFT code's own form of intrinsic atomic orbitals, and bond orders are Wiberg–Mayer indices in similar orbitals.", "spin_orbit_coupling": "Only degenerate radicals' first-order lowering is counted, from their PBE0 orbitals, or for a free atom from the DFT code's built-in PBE atom."}, "check_against_measurements": "This kind of step is unchecked, as the check had no such case. On 16 measured enthalpies of reductive elimination (of H2, CH4, SiH4 or a halogen, mostly from groups 13 and 14), ωB97M-V is off by a mean of 11 kJ/mol (3.7%), and passes the marks that were set beforehand.", "check_of_the_search": "Of 139 random reactions that were searched again, with 2.5 times the effort and other random starts, 0 of 263 species and 2 of 32 saddles came out over 4 kJ/mol lower. The largest fall in a barrier was 41 kJ/mol (13%). The reaction enthalpies moved by a mean of 0.1 kJ/mol (0.04%). That leaves out 1 whose repeat hadn't ended.", "products_less_reactants": {"enthalpy_at_298_K_kJ_per_mol": {"ωB97M-V": 112.2, "PBE0-D3(BJ)": 116.6, "r²SCAN-D4": 110.4, "ωB97M(2)": 117.1, "CCSD(T)": 120.2}, "agreement": "The 5 values agree on its sign. They span 10 kJ/mol, or 9% of ωB97M-V's.", "its_parts_kJ_per_mol": {"ωB97M-V electronic energy": 131.8, "spin–orbit shift": 0.0, "PBE0-D3(BJ) zero-point energy": -22.3, "heating to 298 K": 2.8}, "PBE0-D3(BJ)_entropy_at_298_K_J_per_mol_K": 199, "ωB97M-V_Gibbs_energy_at_1_bar_kJ_per_mol": {"298 K": 53, "500 K": 12, "700 K": -27}, "D3(BJ)_dispersion's_part_of_PBE0's_value_kJ_per_mol": 21.8}, "barrier": {"path": "One step, in the reactant's spin, in which a hydrogen moves from the ligand's β carbon to the centre, through a four-membered ring. No other mechanism was searched, and one may be faster.", "search": "It's the lowest found in 24 tries with the learned potential OrbMol-v2, refined in PBE0-D3(BJ). Only the potential's own saddle, which lies close by, was followed downhill to both sides.", "check_against_measurements": "This reaction counts as unchecked, as the check had too few cases like it. A check on 9 measured activation energies (of β-hydride elimination from alkyls of B, Al and Ga, and of the decay of SiH4, Si2H6 and GeH4) missed its marks, as only 5 gave a saddle in PBE0. With ωB97M-V added for such saddles, 9 of the same cases give one, and ωB97M-V is off by a mean of 10 kJ/mol (6.3%), and most on Si2H6, whose saddle lies under its products. Its changes between like molecules are 83% off, and too few are clear for a verdict.", "from_the_separate_reactants_to_the_saddle_without_tunnelling": {"enthalpy_at_298_K_kJ_per_mol": {"ωB97M-V": 136.3, "PBE0-D3(BJ)": 131.0, "r²SCAN-D4": 118.1, "ωB97M(2)": 137.7, "CCSD(T)": 137.8}, "agreement": "The 5 values agree on its sign. They span 20 kJ/mol, or 14% of ωB97M-V's.", "its_parts_kJ_per_mol": {"ωB97M-V electronic energy": 152.2, "spin–orbit shift": 0.0, "PBE0-D3(BJ) zero-point energy": -14.6, "heating to 298 K": -1.3}, "PBE0-D3(BJ)_entropy_at_298_K_J_per_mol_K": -5, "ωB97M-V_Gibbs_energy_at_1_bar_kJ_per_mol": {"298 K": 138, "500 K": 138, "700 K": 137}, "D3(BJ)_dispersion's_part_of_PBE0's_value_kJ_per_mol": -1.4}, "saddle_in_PBE0-D3(BJ)": {"imaginary_wavenumber_cm⁻¹": 623, "breaking": [{"bond": "C–H", "length_Å": 1.681, "order": 0.28}, {"bond": "Ga–N", "length_Å": 2.069, "order": 0.5}], "forming": [{"bond": "Ga–H", "length_Å": 1.691, "order": 0.52}], "moving_hydrogen's_intrinsic_charge_e": -0.14, "centre's_intrinsic_charge_e": 0.76, "atoms_Å": "Ga 0.000 0.000 0.000; C 1.516 -0.066 1.248; H 1.199 -0.562 2.167; H 1.852 0.940 1.506; H 2.360 -0.619 0.837; C -1.581 1.157 0.044; H -1.647 1.668 1.006; H -1.505 1.910 -0.742; H -2.504 0.595 -0.104; C 2.537 -0.378 -3.552; C 2.150 -0.089 -2.106; C 2.587 1.320 -1.744; N 0.703 -0.182 -1.937; C 0.089 -1.379 -1.889; C -1.321 -1.398 -2.413; C 0.809 -2.695 -2.010; H 2.283 -1.393 -3.855; H 3.611 -0.247 -3.693; H 2.014 0.314 -4.216; H 2.688 -0.794 -1.455; H 2.366 1.553 -0.703; H 3.661 1.442 -1.897; H 2.062 2.041 -2.374; H -0.387 -1.620 -0.295; H -1.828 -0.459 -2.200; H -1.261 -1.504 -3.501; H -1.896 -2.231 -2.008; H 0.193 -3.498 -1.609; H 1.768 -2.695 -1.497; H 0.984 -2.905 -3.069"}}, "rates": {"method": "Transition-state theory for this one path, with no tunnelling or recrossing. It's capped where the step or its reverse would outrun the collisions of hard spheres 5 Å across. It's the forward rate alone, in the high-pressure limit, so a small molecule at a reactor's pressure can be far slower, and a surface far faster. The rates aren't checked against measurements, and an error of 10 kJ/mol changes one 8-fold at 300 °C. The methods share their entropies, whose error can be tenfold too, and isn't in the spread.", "200 °C": {"log10_of_the_rate_per_s": {"ωB97M-V": -2.2, "PBE0-D3(BJ)": -1.6, "r²SCAN-D4": -0.2, "ωB97M(2)": -2.4, "CCSD(T)": -2.4}, "spread_across_methods_in_powers_of_ten": 2.2, "in_ωB97M-V": {"set_by": "the saddle", "ΔH_kJ_per_mol": 136, "log10_of_the_prefactor_of_exp(−ΔH/RT)_per_s": 12.8}}, "300 °C": {"log10_of_the_rate_per_s": {"ωB97M-V": 0.5, "PBE0-D3(BJ)": 1.0, "r²SCAN-D4": 2.2, "ωB97M(2)": 0.4, "CCSD(T)": 0.4}, "spread_across_methods_in_powers_of_ten": 1.8, "in_ωB97M-V": {"set_by": "the saddle", "ΔH_kJ_per_mol": 136, "log10_of_the_prefactor_of_exp(−ΔH/RT)_per_s": 12.9}}, "400 °C": {"log10_of_the_rate_per_s": {"ωB97M-V": 2.5, "PBE0-D3(BJ)": 2.9, "r²SCAN-D4": 3.9, "ωB97M(2)": 2.4, "CCSD(T)": 2.4}, "spread_across_methods_in_powers_of_ten": 1.5, "in_ωB97M-V": {"set_by": "the saddle", "ΔH_kJ_per_mol": 136, "log10_of_the_prefactor_of_exp(−ΔH/RT)_per_s": 13.0}}}, "species": [{"species": "GaMe2(NiPr2)", "name": "(diisopropylamido)dimethylgallium", "formula": "C8H20GaN", "spin": "singlet", "starts_relaxed": {"by the learned potential": 32, "by DFT, until clearly higher": 2}, "in_PBE0-D3(BJ)": {"bonds_to_the_centre": [{"ligand": "Me", "count": 2, "distances_Å": {"Ga–C": 1.961}, "bond_order": 0.89, "relaxed_force_constant_N_per_m": 231, "ligand's_intrinsic_charge_e": -0.3}, {"ligand": "NiPr2", "count": 1, "distances_Å": {"Ga–N": 1.829}, "bond_order": 1.02, "relaxed_force_constant_N_per_m": 337, "ligand's_intrinsic_charge_e": -0.27}], "angles_degrees": {"C–Ga–C": [123], "C–Ga–N": [115, 122]}, "centre's_charge_e": {"intrinsic": 0.86, "Bader": 1.4}, "dipole_moment_D": 0.22, "highest_filled_level_eV": -5.95, "orbital_gap_eV": 5.63, "zero_point_energy_kJ_per_mol": 700.3, "entropy_at_298_K_J_per_mol_K": 509, "strongest_harmonic_infrared_bands_[cm⁻¹,km/mol]": [[774, 67], [1225, 164], [3047, 86], [3120, 126], [3127, 104]], "atoms_Å": "Ga 0.000 0.000 0.000; C -0.800 -1.018 1.473; H -1.566 -1.705 1.106; H -1.262 -0.348 2.199; H -0.047 -1.616 1.993; C -0.091 1.953 -0.116; H -0.206 2.388 0.878; H 0.788 2.393 -0.589; H -0.964 2.245 -0.706; C 0.548 0.391 -3.313; C 1.484 -0.463 -2.467; C 2.752 0.304 -2.106; N 0.817 -1.006 -1.291; C 0.820 -2.458 -1.168; C 0.022 -3.144 -2.274; C 2.226 -3.044 -1.064; H -0.334 -0.182 -3.602; H 1.047 0.742 -4.220; H 0.215 1.270 -2.757; H 1.791 -1.308 -3.093; H 3.438 -0.330 -1.543; H 3.267 0.664 -3.000; H 2.513 1.171 -1.486; H 0.313 -2.686 -0.225; H -1.000 -2.763 -2.297; H 0.467 -2.974 -3.257; H -0.015 -4.224 -2.113; H 2.182 -4.123 -0.899; H 2.769 -2.591 -0.233; H 2.801 -2.876 -1.977"}}, {"species": "GaHMe2", "name": "hydridodimethylgallium", "formula": "C2H7Ga", "spin": "singlet", "starts_relaxed": {"by the learned potential": 16, "by DFT, until clearly higher": 1}, "in_PBE0-D3(BJ)": {"bonds_to_the_centre": [{"ligand": "H", "count": 1, "distances_Å": {"Ga–H": 1.565}, "bond_order": 0.92, "relaxed_force_constant_N_per_m": 216, "ligand's_intrinsic_charge_e": -0.18}, {"ligand": "Me", "count": 2, "distances_Å": {"Ga–C": 1.959}, "bond_order": 0.9, "relaxed_force_constant_N_per_m": 232, "ligand's_intrinsic_charge_e": -0.31}], "angles_degrees": {"C–Ga–C": [121], "C–Ga–H": [119, 121]}, "centre's_charge_e": {"intrinsic": 0.8, "Bader": 1.27}, "dipole_moment_D": 0.6, "highest_filled_level_eV": -7.66, "orbital_gap_eV": 6.71, "zero_point_energy_kJ_per_mol": 203.4, "entropy_at_298_K_J_per_mol_K": 322, "strongest_harmonic_infrared_bands_[cm⁻¹,km/mol]": [[562, 59], [742, 66], [774, 87], [785, 68], [1936, 252]], "atoms_Å": "Ga 0.000 0.000 0.000; H -0.728 -0.701 -1.194; C -0.980 1.199 1.199; H -0.917 0.829 2.226; H -0.518 2.190 1.194; H -2.031 1.305 0.932; C 1.911 -0.339 0.271; H 2.302 0.150 1.163; H 2.475 0.019 -0.595; H 2.100 -1.412 0.346"}}, {"species": "iPrN=CMe2", "name": "N-isopropyl-2-propanimine", "formula": "C6H13N", "smiles": "CC(C)=NC(C)C", "spin": "singlet"}], "run_times": ["search over shapes, conformers and spins, with the learned potential OrbMol-v2, 3 runs (10 to 30 atoms): 19 to 417 s each on 4 vCPUs (AMD EPYC, Intel Xeon).", "PBE0-D3(BJ) relaxations and vibrations, in the DFT code (30 atoms): 288 s on 16 vCPUs (AMD EPYC).", "single points in four functionals, with PBE0's charges and bond orders, in the DFT code, 2 runs (30 atoms): 136 to 155 s each on 16 vCPUs (AMD EPYC).", "PBE0-D3(BJ) relaxations and vibrations, in the DFT code (10 atoms): 68 s on 4 vCPUs (AMD EPYC).", "single points in four functionals, with PBE0's charges and bond orders, in the DFT code (10 atoms): 46 s on 4 vCPUs (AMD EPYC).", "PBE0-D3(BJ) relaxations and vibrations, in the DFT code (20 atoms): 37 s on 8 vCPUs (AMD EPYC).", "single points in four functionals, with PBE0's charges and bond orders, in the DFT code (20 atoms): 65 s on 8 vCPUs (AMD EPYC).", "CCSD(T) in a triple-zeta basis, and MP2 in a quadruple-zeta one, in the DFT code, 2 runs (30 atoms): 38 to 50 s each on one H200.", "CCSD(T) in a triple-zeta basis, and MP2 in a quadruple-zeta one, in the DFT code (10 atoms): 27 s on 8 vCPUs (AMD EPYC).", "CCSD(T) in a triple-zeta basis, and MP2 in a quadruple-zeta one, in the DFT code (20 atoms): 142 s on 16 vCPUs (AMD EPYC).", "search for the saddle point, with the learned potential OrbMol-v2 (30 atoms): 624 s on 4 vCPUs (AMD EPYC).", "PBE0-D3(BJ) saddle search and vibrations, in the DFT code (30 atoms): 168 s on 16 vCPUs (AMD EPYC)."]}